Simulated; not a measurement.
{"formula": "BiMn2SnO6", "space_group": "P1", "property": "Bader charges", "method": {"name": "r²SCAN+U (U = 1.7 eV on Mn), with Bader's analysis of the density", "program": "our DFT code", "known_error": "In our tests on over 100 crystals, our DFT code's and VASP's mean charges of an element differed by 0.01 e in the median, and by about 0.3 e at most, in perchlorates, where our DFT code's match a calculation with all the electrons."}, "notes": ["Sites are numbered by element in the order of the structure's list, and are given only where an element's atoms differ by 0.05 e or more.", "A Bader charge is not an oxidation state: in a salt it's usually smaller, and in an alloy it also counts how the atoms share the space.", "Our own script averages the atoms' charges, and gives any maximum of the density on a bond between two like atoms of a non-metal or metalloid to those atoms.", "The values leave out spin–orbit coupling.", "The remaining notes are on the crystal's structure and ground state.", "In our tests on oxides, the gap in r²SCAN with a U missed measured ones by 0.5 eV on average, and was about as often too wide as too narrow.", "r²SCAN+U can choose the wrong magnetic order, or give one to a crystal that really has none."], "structure": {"cell": {"a": 5.32, "b": 5.429, "c": 5.789, "alpha": 62.41, "beta": 64.75, "gamma": 62.03}, "sites": [["Bi", "1a", 0, 0, 0], ["Mn", "1a", 0.2244, 0.1945, 0.365], ["Mn", "1a", 0.7335, 0.7233, 0.8119], ["Sn", "1a", 0.5241, 0.5103, 0.4439], ["O", "1a", 0.1409, 0.8136, 0.6074], ["O", "1a", 0.3429, 0.5351, 0.1721], ["O", "1a", 0.4327, 0.1198, 0.6206], ["O", "1a", 0.5811, 0.9032, 0.148], ["O", "1a", 0.7955, 0.4144, 0.6586], ["O", "1a", 0.9309, 0.3362, 0.1726]], "relaxed_in": "r²SCAN+U (U = 1.7 eV on Mn)", "starting_structure": "a calculated one from the Alexandria database"}, "values": {"mean_charges_e": {"Bi": 1.97, "Mn": 1.67, "Sn": 2.52, "O": -1.3}, "charges_of_unlike_sites_e": {"Mn1": 1.8, "Mn2": 1.54, "O1": -1.31, "O2": -1.27, "O3": -1.3, "O4": -1.32, "O5": -1.33, "O6": -1.29}, "mean_basin_volumes_Å3": {"Bi": 17.5, "Mn": 9.3, "Sn": 10.5, "O": 13.3}}, "ground_state": {"method": "r²SCAN+U", "program": "our DFT code", "energy_above_hull_meV_per_atom": 84, "magnetic_order": "antiferromagnetic"}, "run_times": {"this_property": ["Our DFT code, r²SCAN+U single point with Bader charges (20 atoms, 196 k-points, spin-polarised): 2.1 min on 16 vCPUs (AMD EPYC)."]}}